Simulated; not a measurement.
{"formula": "La5Cu", "space_group": "C2/m", "property": "magnetic ground state among collinear orders", "method": {"name": "r²SCAN", "program": "dft", "known_error": "On metals with no moment on V to Ni or in an f shell in our tests, it told rightly whether a magnet has a net moment or is an antiferromagnet in 4 of 7, gave moments to 7 of 18 that have no magnetic order, and made weak magnets' moments several times too large. Its competing phases and elements may have used any of our builds. Put on one zero, their energies agreed within 0.13 meV per atom in nine of ten, but about one magnetic run in fifty ended in another state."}, "notes": ["The moments are spins alone, and a site's is that within a sphere whose radius is about 0.4 of its atom's shortest bond.", "A label such as La2 counts that element's sites, in the structure's order.", "r²SCAN can give a metal moments that are too large, or that the real one lacks, and can choose the wrong order."], "caution": "Some of these results are doubtful; see the notes after them.", "structure": {"cell": {"a": 12.811, "b": 3.772, "c": 8.977, "beta": 112}, "sites": [["La", "2a", 0, 0, 0], ["La", "4i", 0.3339, 0, 0.2055], ["La", "4i", 0.3671, 0, 0.6317], ["Cu", "2c", 0, 0, 0.5]], "relaxed_in": "r²SCAN", "starting_structure": "a calculated one from the Alexandria database"}, "values": {"magnetic_order": "antiferromagnetic", "kind_of_order_is_decided_in_this_method": true, "net_moment_μB_per_formula_unit": 0.0, "site_moments_μB": {"La2": [0.11, -0.11]}, "list_of_orders": [{"order": "the ground state's order", "energy_meV_per_magnetic_atom": 0}, {"order": "parallel spins (0.2 μB on La)", "energy_meV_per_magnetic_atom": 28}, {"order": "spins opposed in all of the La1–La1 pairs at 6.68 Å (0.2 μB on La)", "energy_meV_per_magnetic_atom": 30}, {"order": "no moments", "energy_meV_per_magnetic_atom": 36}]}, "ground_state": {"method": "r²SCAN", "program": "dft", "energy_above_hull_meV_per_atom": 33}, "notes_on_the_results": {"notes": ["By their coarse meshes of k-points, the list's energies can be several meV off.", "The crystal's relaxation began in space group Cm with 6 atoms in the primitive cell, and ended within 0.03 Å of the higher symmetry of space group C2/m.", "Another structure of this formula, one from Alexandria in space group P4/mmm, lies 22 meV per atom below the crystal.", "Spins are parallel out to 3.77 Å, and opposed in all of the La2–La2 pairs at 3.98 Å and in all at 5.40 Å. The spins form alternating (001) layers, 3.4 to 4.9 Å apart.", "This is the lowest state found from ten collinear starts. The list's distances and energies, per magnetic atom, are from rougher runs with fewer k-points, on the structure relaxed from parallel spins. Some spins of a parallel start turned over by themselves, so there is no relaxed parallel state to compare with. The atoms that count as magnetic here are 2/5 of the La."]}}